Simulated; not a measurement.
{"formula": "Ti5CrRu6", "space_group": "Immm", "property": "electric field gradients and quadrupole couplings", "method": {"name": "r²SCAN", "program": "dft", "known_error": "In our tests on 74 crystals, none a known magnet or with a U, 83 quadrupole couplings lay typically 10% from the measured ones, but small ones can be far off, and in four salts with nearly degenerate d orbitals Fe's Mössbauer splittings were mostly 1.6 to 3 times too large."}, "notes": ["The gradients are those of the magnetic state, whose order, uneven filling of the orbitals or slight distortion can give a site a gradient or an asymmetry that the structure's symmetry forbids. An NQR line leaves out the hyperfine field of that order, which would split it.", "The remaining notes are on the crystal's structure and ground state.", "r²SCAN puts the magnetic metals Cr, Fe and Co too low in energy beside many of their compounds, so one that has been made can seem unstable, most of all where that element is among its competing phases.", "r²SCAN can give a metal moments that are too large, or that the real one lacks, and can choose the wrong order."], "caution": "Some of these results are doubtful; see the notes after them.", "values": {"sites": null}, "structure": {"cell": {"a": 4.316, "b": 6.122, "c": 12.947}, "sites": [["Ti", "2a", 0, 0, 0], ["Ti", "4i", 0, 0, 0.3391], ["Ti", "4j", 0.5, 0, 0.1686], ["Cr", "2d", 0.5, 0, 0.5], ["Ru", "4h", 0, 0.2545, 0.5], ["Ru", "8l", 0, 0.2486, 0.1669]], "relaxed_in": "r²SCAN", "starting_structure": "a calculated one from the Alexandria database"}, "ground_state": {"method": "r²SCAN", "program": "dft", "energy_above_hull_meV_per_atom": 26, "magnetic_order": "ferromagnetic"}, "notes_on_the_results": {"notes": ["The gradients are for atoms at rest. Vzz is the tensor's principal value of largest size, in 10²¹ V/m², and η its asymmetry. C_Q is the size of eQVzz/h, for ⁴⁹Ti, which has spin 7/2 and Q = +247 mb (Stone, IAEA, INDC(NDS)-0833, 2021). A site's number counts its element's sites in the structure's order. None is given as a value, since a gradient at Ti didn't settle.", "At Ti1, Vzz = −0.63 along a and η = 0.07, so ⁴⁹Ti has C_Q = 3.75 MHz and its highest NQR line at 0.803 MHz. A coarser mesh of k-points changes it by 8%.", "The gradient at Ti2 didn't settle, since its Vzz of about +0.17 changes by 0.05 on a coarser mesh of k-points.", "The gradient at Ti3 didn't settle, since its Vzz of about +0.12 changes by 0.06 on a coarser mesh of k-points.", "Vzz at other sites: Cr −0.99, Ru1 −2.21, Ru2 −2.09.", "At another element's site that isn't called unsure, a coarser mesh of k-points may change the gradient by up to a quarter, or by 0.04 × 10²¹ V/m² where it is small."]}, "run_times": {"this_property": ["r²SCAN single point with electric field gradients, 2 runs (12 atoms, spin-polarised): 44 s (540 k-points) and 68 s (1,125 k-points) on 16 vCPUs (AMD EPYC)."]}}